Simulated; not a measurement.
{"formula": "Li3HfV2S6", "space_group": "C2/m", "property": "band gap", "method": {"name": "HSE06, without phonons or spin–orbit coupling, but for the values that name the coupling", "program": "dft", "known_error": "In our tests on 44 magnetic insulators of 3d metals, HSE06 missed the measured gap, mostly an edge of absorption, by 0.7 eV on average, and was usually too wide."}, "notes": ["Whether the gap is direct is judged in the zone of the magnetic cell, which is twice as large as the crystal's primitive cell and folds its bands.", "HSE06 can open a false gap in a magnetic chalcogenide, pnictide or intermetallic compound of V, Cr, Fe, Co or Ni that is really a metal, or make a real gap far too wide: in one of our tests three times the measured one.", "That is with the moments along c, and is only an estimate, since a magnet's band edges may be other states in the two methods.", "The remaining notes are on the crystal's structure and ground state.", "r²SCAN can choose the wrong magnetic order, or give one to a crystal that really has none."], "caution": "The crystal's structure or ground state is in some doubt; see the notes after the results.", "structure": {"cell": {"a": 6.212, "b": 10.578, "c": 6.444, "beta": 108.79}, "sites": [["Li", "2a", 0, 0, 0], ["Li", "4g", 0, 0.3287, 0], ["Hf", "2d", 0, 0.5, 0.5], ["V", "4h", 0, 0.157, 0.5], ["S", "4i", 0.2444, 0, 0.7422], ["S", "8j", 0.2551, 0.1708, 0.2676]], "relaxed_in": "r²SCAN", "starting_structure": "a calculated one from the Alexandria database"}, "values": {"band_gap_eV": 1.15, "gap_type": "indirect, but nearly direct", "least_direct_gap_eV": 1.17, "band_gap_with_spin_orbit_eV": 1.15}, "ground_state": {"method": "r²SCAN", "program": "dft", "energy_above_hull_meV_per_atom": 0, "band_gap_eV": 0.42, "band_gap_with_spin_orbit_eV": 0.42, "magnetic_order": "antiferromagnetic"}, "notes_on_the_results": {"notes": ["Spin–orbit coupling doesn't change the gap in r²SCAN on this structure, and so is taken not to change HSE06's.", "The remaining notes are on the crystal's structure and ground state.", "In its magnetic order, a distortion strains the crystal by up to 0.3% and shifts atoms by up to 0.02 Å, which is averaged out in the structure that is given."]}, "run_times": {"this_property": ["HSE06 single point with band energies (24 atoms, 24 k-points, bands at 5 k-points, spin-polarised): 51 s on 16 vCPUs (AMD EPYC)."]}}